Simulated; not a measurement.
{"material": "amorphous Hf₄₇Al₃₁La₁₃Si₉ oxide", "family": "amorphous high-κ oxides", "design": {"base": "Hf", "second": "Si", "second_percent": 9, "third": "La", "third_percent": 13, "fourth": "Al", "fourth_percent": 31, "nitrogen": 0}, "nominal_atomic_percent": {"Al": 11.15, "Hf": 16.91, "La": 4.68, "O": 64.03, "Si": 3.24}, "method": "One cell of this glass, which learned potentials quenched from the melt and DFT then relaxed. One cell's values scatter about the glass's. Springs kept the hot anions from pairing. So fast a quench leaves more disorder than a real glass has, and the composition may really crystallise or unmix. VASP then calculated the cells in r²SCAN+rVV10 at one k-point, without spin. A cell counts as relaxed if no force is over 0.15 eV/Å. A learned potential proposes how the ions follow a strain or a field, and directions in which it slides are pinned. That can leave one cell's modulus a fifth too high. The moduli are Voigt's averages, an upper bound. Neighbours are counted within 1.32 times the cation's usual distance to its three nearest anions, and their means are over the cations. The mean bond length averages each kind of bond's median. The formation energy is from the elements' crystals and molecules, whose runs had their own cutoff and k-meshes, with no correction. The electrons' responses are plain r²SCAN's. The spectrum is of independent electrons on a finer mesh, with the empty bands raised by HSE06's shift. Tauc's line is fitted where α is 30,000 to 200,000 per cm, and no gap is given where it ends well below the cells' lowest transitions. The index is at 633 nm, from ε∞ in a finite field, with that spectrum's dispersion.", "check_against_measurements": {"summary": "Against measurements on dense films and bulk glasses of oxides and oxynitrides, this method's mean error, and its root-mean-square error in a change, were: density 1% low and 5% (45 cases); Young's modulus 18% low and 21% (29 cases); index 1% high and 3% (34 cases); dielectric constant κ 3% low and 37% (76 cases); Tauc gap 13% low and 23% (31 cases, and 1 with no value). Over amorphous materials of all sorts, they were 1% high and 2% for 50 bond lengths, and 1% high and 13% for 53 coordination numbers. No formation energy or thermal conductivity was compared.", "properties": {"density": {"bar": "met", "least_change_taken_as_resolved": "12%"}, "Young's modulus": {"bar": "missed, with an error in a change of 21% (23% among films), against a bar of 11% and 64% for predicting no change", "least_change_taken_as_resolved": "26%"}, "refractive index": {"bar": "missed, with an error in a change of 4.1% among films, against a bar of 3.5% and 19% for predicting no change", "least_change_taken_as_resolved": "7%"}, "dielectric constant κ": {"bar": "missed, with an error in a change of 37% (45% among films), against a bar of 15% and 90% for predicting no change", "least_change_taken_as_resolved": "57%"}, "Tauc gap": {"bar": "missed, with an error in a change of 23%, against a bar of 9% and 39% for predicting no change", "least_change_taken_as_resolved": "26%"}, "mean bond length": {"bar": "missed, with an error in a change of 2.7% among films, against a bar of 2% and 22% for predicting no change", "least_change_taken_as_resolved": "4%"}, "mean coordination number": {"bar": "missed, with an error in a change of 13% (15% among films), against a bar of 10% and 69% for predicting no change", "least_change_taken_as_resolved": "17%"}}}, "atoms_in_the_cell": {"Al": 11, "Hf": 17, "La": 5, "O": 64, "Si": 3}, "density_g_per_cm3": 6.68, "youngs_modulus_gpa": 119.589, "mean_coordination": 5.722, "mean_bond_length_angstrom": 2.079, "formation_energy_ev_per_atom": -3.53, "static_dielectric_constant": 14.638, "refractive_index": 1.913, "tauc_gap_ev": 5.771, "bulk_modulus_gpa": 116.866, "shear_modulus_gpa": 44.977, "electronic_dielectric_constant": 3.572, "hse06_gap_between_levels_at_gamma_ev": 5.204, "failures": [], "structure_from_the_learned_potential": {"cubic_cell_side_angstrom": 10.874, "positions_angstrom": {"Al": [[0.15, 3.83, 0.927], [0.585, 8.306, 5.336], [0.109, 8.072, 9.213], [2.739, 1.49, 7.62], [10.652, 2.166, 9.282], [9.045, 1.881, 6.862], [5.402, 3.159, 8.016], [8.005, 3.632, 1.975], [5.44, 5.264, 3.395], [10.095, 6.142, 2.396], [4.456, 2.762, 2.296]], "Hf": [[3.047, 8.784, 7.713], [7.204, 7.87, 1.167], [10.344, 4.806, 5.734], [7.036, 2.759, 4.786], [9.791, 0.694, 3.068], [1.164, 8.622, 1.865], [6.045, 2.585, 10.684], [6.752, 0.602, 2.264], [5.112, 7.908, 4.694], [2.96, 5.839, 1.317], [7.039, 10.356, 5.539], [5.479, 6.526, 9.676], [9.703, 10.227, 0.122], [7.836, 6.492, 4.243], [3.783, 3.385, 5.549], [8.268, 7.717, 7.325], [4.319, 9.424, 1.405]], "La": [[1.935, 4.674, 8.862], [5.941, 10.207, 9.256], [3.004, 10.788, 4.163], [8.546, 4.861, 9.332], [2.463, 1.039, 0.152]], "O": [[1.129, 8.9, 3.852], [1.746, 4.456, 0.628], [3.648, 3.059, 7.825], [10.489, 9.697, 8.604], [0.423, 2.523, 2.083], [9.618, 4.646, 1.611], [0.818, 3.738, 4.586], [0.858, 6.574, 2.031], [2.907, 5.031, 6.295], [7.285, 4.649, 3.34], [9.614, 7.104, 8.725], [5.843, 1.7, 8.827], [6.292, 2.663, 1.946], [8.051, 9.144, 10.663], [3.382, 6.079, 3.894], [5.856, 5.97, 5.041], [3.371, 7.65, 5.95], [9.136, 2.403, 8.483], [7.213, 8.238, 5.142], [8.654, 6.105, 6.149], [3.939, 10.354, 10.55], [2.338, 10.294, 1.808], [10.234, 0.618, 6.63], [0.138, 8.559, 0.019], [6.329, 9.53, 2.124], [0.085, 4.761, 7.582], [6.917, 6.669, 8.236], [2.828, 2.634, 3.327], [1.038, 6.61, 5.475], [8.965, 3.304, 5.774], [2.952, 7.855, 1.173], [5.115, 9.73, 5.674], [5.707, 3.35, 6.323], [8.49, 2.353, 3.216], [7.844, 3.458, 0.198], [7.136, 6.223, 0.009], [10.845, 0.895, 10.449], [1.406, 2.097, 8.586], [9.797, 5.817, 4.055], [4.502, 4.74, 1.962], [9.936, 8.775, 6.16], [5.919, 4.317, 9.22], [10.67, 3.719, 10.109], [6.205, 1.026, 4.263], [5.079, 3.484, 3.993], [6.093, 6.979, 2.87], [6.385, 0.674, 0.225], [4.532, 0.716, 2.315], [4.114, 2.632, 0.468], [8.751, 7.301, 2.398], [3.652, 5.821, 10.265], [5.421, 8.126, 0.136], [1.68, 7.641, 8.586], [1.309, 9.573, 6.473], [7.529, 9.63, 7.415], [3.24, 10.754, 8.053], [10.504, 10.021, 1.963], [2.917, 1.642, 5.872], [8.66, 0.623, 1.36], [4.02, 8.878, 3.39], [4.664, 8.09, 8.508], [0.727, 1.091, 4.046], [7.507, 1.328, 6.303], [8.427, 10.575, 4.017]], "Si": [[1.201, 2.576, 3.544], [2.641, 6.299, 5.316], [10.66, 10.021, 7.031]]}}, "structure_relaxed_by_dft": {"cubic_cell_side_angstrom": 10.847, "positions_angstrom": {"Al": [[0.162, 3.798, 0.954], [0.525, 8.276, 5.312], [0.108, 8.059, 9.176], [2.77, 1.49, 7.604], [10.653, 2.202, 9.256], [9.028, 1.896, 6.846], [5.41, 3.158, 7.994], [8.018, 3.594, 1.975], [5.507, 5.217, 3.347], [10.07, 6.128, 2.392], [4.463, 2.753, 2.292]], "Hf": [[3.039, 8.74, 7.641], [7.182, 7.871, 1.154], [10.312, 4.814, 5.735], [7.036, 2.744, 4.783], [9.783, 0.672, 3.07], [1.157, 8.597, 1.84], [6.061, 2.569, 10.651], [6.742, 0.583, 2.266], [5.109, 7.892, 4.646], [2.932, 5.81, 1.404], [7.012, 10.331, 5.52], [5.448, 6.503, 9.677], [9.678, 10.221, 0.104], [7.836, 6.49, 4.228], [3.8, 3.4, 5.528], [8.219, 7.702, 7.305], [4.283, 9.419, 1.38]], "La": [[1.967, 4.682, 8.867], [5.878, 10.179, 9.222], [3.002, 10.737, 4.182], [8.533, 4.867, 9.294], [2.422, 1.116, 0.252]], "O": [[1.095, 8.839, 3.828], [1.792, 4.351, 0.729], [3.66, 3.076, 7.797], [10.468, 9.691, 8.583], [0.401, 2.457, 2.089], [9.61, 4.605, 1.657], [0.782, 3.743, 4.557], [0.841, 6.54, 1.958], [2.902, 5.033, 6.254], [7.313, 4.63, 3.341], [9.579, 7.096, 8.697], [5.841, 1.691, 8.789], [6.306, 2.651, 1.941], [8.027, 9.132, 10.626], [3.179, 6.025, 3.782], [5.779, 5.946, 4.997], [3.356, 7.617, 5.869], [9.127, 2.426, 8.465], [7.199, 8.213, 5.138], [8.609, 6.074, 6.142], [3.858, 10.375, 10.519], [2.327, 10.269, 1.83], [10.228, 0.646, 6.609], [0.132, 8.542, 0.007], [6.294, 9.49, 2.15], [0.083, 4.735, 7.576], [6.889, 6.65, 8.236], [2.82, 2.64, 3.313], [0.991, 6.598, 5.525], [8.931, 3.314, 5.767], [2.945, 7.828, 1.17], [5.077, 9.701, 5.64], [5.725, 3.363, 6.309], [8.478, 2.316, 3.227], [7.87, 3.424, 0.198], [7.108, 6.204, 0.027], [10.805, 0.936, 10.432], [1.452, 2.091, 8.6], [9.808, 5.89, 4.068], [4.53, 4.725, 1.954], [9.871, 8.777, 6.15], [5.927, 4.301, 9.213], [10.686, 3.756, 10.095], [6.179, 1.011, 4.264], [5.097, 3.462, 3.974], [6.101, 6.948, 2.848], [6.345, 0.641, 0.236], [4.507, 0.736, 2.318], [4.142, 2.639, 0.464], [8.73, 7.284, 2.372], [3.632, 5.797, 10.277], [5.402, 8.137, 0.116], [1.672, 7.605, 8.541], [1.293, 9.538, 6.434], [7.475, 9.604, 7.406], [3.294, 10.703, 7.945], [10.494, 10.013, 1.936], [2.924, 1.663, 5.854], [8.636, 0.622, 1.361], [3.993, 8.832, 3.354], [4.625, 8.03, 8.476], [0.734, 1.077, 4.075], [7.504, 1.314, 6.288], [8.389, 10.52, 3.992]], "Si": [[1.196, 2.56, 3.55], [2.576, 6.28, 5.259], [10.633, 10.015, 7.007]]}}, "run_times": ["melt and quench on the learned potential PET-MAD-S 1.6 (with VASP's single points, to correct its pressure), 6 runs (100 to 103 atoms): 5,122 to 7,301 s each on 4 vCPUs (AMD EPYC, Intel Xeon).", "r²SCAN+rVV10 relaxation in VASP, 6 runs (100 to 103 atoms): 490 to 1,440 s each on 16 vCPUs (AMD EPYC).", "r²SCAN response to a field in VASP, 4 runs (100 to 103 atoms): 1,271 to 3,599 s each on 16 vCPUs (AMD EPYC, Intel Xeon).", "r²SCAN+rVV10 force constants in VASP, 4 runs (100 to 103 atoms): 612 to 1,313 s each on 16 vCPUs (AMD EPYC, Intel Xeon).", "r²SCAN+rVV10 elastic constants in VASP, 6 runs (100 to 103 atoms): 1,021 to 4,231 s each on 16 vCPUs (AMD EPYC, Intel Xeon).", "HSE06 levels in VASP, 4 runs (100 to 103 atoms): 265 to 402 s each on 16 vCPUs (AMD EPYC).", "r²SCAN optical spectrum in VASP, 4 runs (100 to 103 atoms): 524 to 1,551 s each on 16 vCPUs (AMD EPYC, Intel Xeon)."]}